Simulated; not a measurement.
{"formula": "Ag4Au2Bi3", "space_group": "C2/m", "property": "plasma frequency and Fermi velocity", "method": {"name": "r²SCAN", "program": "The DFT code and BoltzTraP2 26.3.1", "known_error": "In our tests on 28 metals, its plasma frequencies missed the measured ones by 13% in the median and were mostly too high, most of all in the magnets Fe and FeSn, at 1.7 and 2.6 times the measured."}, "notes": ["BoltzTraP2 interpolated the bands from 2341 irreducible k-points. The sums over the Fermi surface are at 300 K, without spin–orbit coupling. The plasma frequency is Drude's, unscreened. All electrons are taken to have one mean free path λ, which isn't calculated. Correlations that make electrons heavier are left out."], "structure": {"cell": {"a": 10.657, "b": 4.578, "c": 8.554, "beta": 105.02}, "sites": [["Ag", "4i", 0.0706, 0, 0.6703], ["Ag", "4i", 0.3041, 0, 0.9455], ["Au", "4i", 0.2638, 0, 0.2659], ["Bi", "2a", 0, 0, 0], ["Bi", "4i", 0.3761, 0, 0.6154]], "relaxed_in": "r²SCAN", "starting_structure": "a calculated one from the Alexandria database"}, "values": {"plasma_frequency_eV": 4.8, "rms_fermi_velocity_1e5_m_per_s": 7.24, "resistivity_times_mean_free_path_1e-16_ohm_m2": 16.6, "lowest_plasma_frequency_eV": 4.25, "highest_plasma_frequency_eV": 5.28, "resistivity_times_mean_free_path_along_best_axis_1e-16_ohm_m2": 13.9, "resistivity_times_mean_free_path_along_worst_axis_1e-16_ohm_m2": 20.5}, "ground_state": {"method": "r²SCAN", "program": "dft", "energy_above_hull_meV_per_atom": 137, "magnetic_order": "none"}, "notes_on_the_results": {"notes": ["The plasma frequency is 5.28 eV along b, 4.81 at 5° from a and 4.25 at 5° from the normal to the ab plane, with a root mean square of 4.80. On their own k-mesh, these sums have 0.38 states per eV and atom at the Fermi level.", "The resistivity times λ is 13.9 × 10⁻¹⁶ Ω m² along b, 16.5 at 6° from a and 20.5 at 6° from the normal to the ab plane, with a harmonic mean of 16.6."]}, "run_times": {"this_property": ["r²SCAN single point with band energies, 9 runs (9 atoms, 240 k-points): from 13 s (bands at 113 k-points) to 45 s (bands at 780 k-points) on 16 vCPUs (Intel Xeon), summing to 4.4 min.", "BoltzTraP2, band interpolation and Boltzmann transport, 4 runs (9 atoms, 5 bands): from 7 s (113 irreducible k-points) to 33 s (2,341 irreducible k-points) on 4 vCPUs (Intel Xeon), summing to 59 s.", "Together these used 74 vCPU-minutes."]}}